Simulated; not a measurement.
{"formula": "Ba6Te5S", "space_group": "C2/m", "property": "effective masses", "method": {"name": "r²SCAN+rVV10 without spin–orbit coupling or phonons, as the bare bands' conductivity masses, averaged over each edge's carriers at 300 K", "program": "The DFT code and BoltzTraP2 26.3.1", "known_error": "In our tests against HSE06 with spin–orbit coupling, r²SCAN's mean masses were 8% off for the electrons of 12 semiconductors and 13% off for the holes of nine, which were mostly too light."}, "notes": ["A carrier's mass is the harmonic mean over directions.", "The distance to the next band is the least at one k-point, among the states within 0.1 eV of the edge.", "Spin–orbit coupling on its heavy atoms can change the masses markedly.", "Coordinates of k are in the reciprocal axes of the conventional cell.", "The remaining notes are on the crystal's structure and ground state.", "The gap in r²SCAN+rVV10 is typically 20 to 30% too narrow, by our tests.", "With spin–orbit coupling a gap in r²SCAN+rVV10 is usually too narrow, so it needn't be nearer the real one than the gap without."], "caution": "Some of these results are doubtful; see the notes after them.", "values": {"electron_mass_mₑ": 0.4, "electron_masses_by_direction_mₑ": {"along b": 0.41, "across that direction": 0.4}, "electron_density_of_states_mass_mₑ": 1.0, "effective_density_of_conduction_states_at_300_K_per_cm3": 2.5e+19, "conduction_bottom_at": "zone-boundary point k = (0.5, 0.5, −0.5)", "distance_to_the_next_conduction_band_eV": 0.36, "hole_mass_mₑ": 0.72, "hole_masses_by_direction_mₑ": {"at 15° from [10−1]": 0.7, "along b": 0.73, "at 15° from [101]": 0.74}, "hole_density_of_states_mass_mₑ": 1.5, "effective_density_of_valence_states_at_300_K_per_cm3": 4.5e+19, "valence_top_at": "Γ", "distance_to_the_next_valence_band_eV": 0.0}, "structure": {"cell": {"a": 8.474, "b": 14.668, "c": 8.464, "beta": 109.52}, "sites": [["Ba", "4i", 0.263, 0, 0.7421], ["Ba", "8j", 0.2398, 0.3408, 0.7417], ["Te", "2a", 0, 0, 0], ["Te", "4g", 0, 0.3294, 0], ["Te", "4h", 0, 0.1662, 0.5], ["S", "2d", 0, 0.5, 0.5]], "relaxed_in": "r²SCAN+rVV10", "starting_structure": "a calculated one from the Alexandria database"}, "ground_state": {"method": "r²SCAN+rVV10", "program": "dft", "energy_above_hull_meV_per_atom": 23, "magnetic_order": "none"}, "notes_on_the_results": {"notes": ["HSE06 puts the conduction bottom at zone-boundary point k = (0, 1, 0), so the electrons' masses may differ from these."]}, "run_times": {"this_property": ["r²SCAN+rVV10 single point with band energies, 6 runs (12 atoms, 3×3×3 k-mesh): from 11 s (bands at 39 k-points) to 31 s (bands at 320 k-points) on 16 vCPUs (AMD EPYC), summing to 2.5 min.", "BoltzTraP2, band interpolation and Boltzmann transport (12 atoms, 7 bands, 783 irreducible k-points): 26 s on 4 vCPUs (AMD EPYC).", "Together these used 41 vCPU-minutes."]}}